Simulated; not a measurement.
{"formula": "LaRh2B2N", "space_group": "I4/mmm", "property": "orbital make-up of the electronic states", "method": {"name": "r²SCAN, with Löwdin's projections of the states", "program": "our DFT code", "known_error": "In our tests on 61 crystals, our DFT code and VASP agreed within 0.05 eV on a centre and 1 point on a share nine times in ten, but another choice of orbitals often changes a share by 10 to 60% of itself, and typically moves a centre by 0.1 eV, or by 0.3 for an early metal's d and 0.7 for a metal's p."}, "notes": ["Our DFT code projects the states on free atoms' orbitals, made orthogonal by Löwdin's method, and our own script averages over energy, so counts and shares are approximate.", "A shell's centre is the mean energy of the middle 80% of its filled states, over all its element's atoms, and its marks are the means around their 10% and 90% points. Its count includes its share of the bonds, so a formally empty shell has one too.", "Energies are from the Fermi level, and states are counted down to −12 eV. A shell may have gaps between its marks, so its centre is a mean and needn't be a level. Weight in a distant band can pull a mark far out, and the centre too.", "Densities of states are of both spins, and are converged to about 5%, except beside narrow peaks and in dips. Those at the Fermi level are averaged over about 0.1 eV, so beside a steep edge they take in its tail.", "The rest of the states lies in shells that aren't named, such as most elements' outer s, or in no orbital, as between the atoms. Most metals' empty p shells aren't projected on, so their neighbours' counts and shares take in part of that weight.", "The d shell of La is wide enough to take in part of the neighbours' states, so its weight in the filled states and at the Fermi level can be too high.", "The f shell of La is empty in the free atom, so its count is mixed in from other states, and its weight in the filled states and at the Fermi level depends much on the projection."], "caution": "Some of these results are doubtful; see the notes after them.", "values": {"filled_shells": {"La 5d": {"electrons_per_atom": 1.7, "centre_eV": -3.5, "lower_mark_eV": -7.3, "upper_mark_eV": -0.8}, "La 4f": {"electrons_per_atom": 0.2, "centre_eV": -2.65, "lower_mark_eV": -6.0, "upper_mark_eV": -0.8}, "Rh 4d": {"electrons_per_atom": 8.2, "centre_eV": -3.05, "lower_mark_eV": -5.9, "upper_mark_eV": -1.4}, "B 2p": {"electrons_per_atom": 2.1, "centre_eV": -4.96, "lower_mark_eV": -7.0, "upper_mark_eV": -1.6}, "N 2p": {"electrons_per_atom": 4.1, "centre_eV": -5.86, "lower_mark_eV": -10.6, "upper_mark_eV": -1.9}}, "states_at_the_fermi_level_per_eV_per_atom": 0.15, "mean_states_per_eV_per_atom_in_ranges_from_the_fermi_level": {"−1.5 to 0 eV": 0.32, "−0.3 to 0 eV": 0.14, "0 to 0.3 eV": 0.17, "0 to 1.5 eV": 0.36}, "shares_at_the_fermi_level_percent": {"La 5d": 32, "Rh 4d": 26, "B 2p": 20, "N 2p": 6, "La 4f": 5, "the rest": 11}, "states_at_the_fermi_level_per_eV_per_atom_of_its_element": {"La 5d": 0.29, "La 4f": 0.042, "Rh 4d": 0.12, "B 2p": 0.092, "N 2p": 0.054}}, "structure": {"cell": {"a": 3.905, "c": 9.902}, "sites": [["La", "2a", 0, 0, 0], ["Rh", "4d", 0, 0.5, 0.25], ["B", "4e", 0, 0, 0.353], ["N", "2b", 0, 0, 0.5]], "relaxed_in": "r²SCAN", "starting_structure": "a calculated one, made by putting other elements into a structure from the Materials Project or the Crystallography Open Database and relaxing it with the learned potential PET-OMat"}, "ground_state": {"method": "r²SCAN", "program": "our DFT code", "energy_above_hull_meV_per_atom": 0, "magnetic_order": "none"}, "notes_on_the_results": {"notes": ["What a shell has below the lowest energy that is counted, as in the 2s bands of N, O and F, is left out, so its count can be short. That limit may run through a band here, so the marks and centres of N 2p may depend on it.", "Within 1.5 eV of the Fermi level the density of states, per eV and atom and averaged over about 0.1 eV, is highest (1.00) at the lower end of that range. Within 1.5 eV of the Fermi level it is lowest (0.14) at −0.10 eV."]}, "run_times": {"this_property": ["Our DFT code, r²SCAN single point with density of states (6 atoms, 10×10×10 k-mesh, 18×18×18 k-mesh for the density of states): 11 s on 16 vCPUs (AMD EPYC)."]}}